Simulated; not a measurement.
{"formula": "HfRhAl5", "space_group": "P4/mmm", "property": "plasma frequency and Fermi velocity", "method": {"name": "r²SCAN", "program": "The DFT code and BoltzTraP2 26.3.1", "known_error": "In our tests on 28 metals, its plasma frequencies missed the measured ones by 13% in the median and were mostly too high, most of all in the magnets Fe and FeSn, at 1.7 and 2.6 times the measured."}, "notes": ["BoltzTraP2 interpolated the bands from 432 irreducible k-points. The sums over the Fermi surface are at 300 K, without spin–orbit coupling. The plasma frequency is Drude's, unscreened. All electrons are taken to have one mean free path λ, which isn't calculated. Correlations that make electrons heavier are left out."], "structure": {"cell": {"a": 4.17, "c": 6.704}, "sites": [["Hf", "1a", 0, 0, 0], ["Rh", "1b", 0, 0, 0.5], ["Al", "1c", 0.5, 0.5, 0], ["Al", "4i", 0, 0.5, 0.2961]], "relaxed_in": "r²SCAN", "starting_structure": "a calculated one from the Alexandria database"}, "values": {"plasma_frequency_eV": 5.41, "rms_fermi_velocity_1e5_m_per_s": 8.19, "resistivity_times_mean_free_path_1e-16_ohm_m2": 14.2, "lowest_plasma_frequency_eV": 4.2, "highest_plasma_frequency_eV": 5.92, "resistivity_times_mean_free_path_along_best_axis_1e-16_ohm_m2": 11.9, "resistivity_times_mean_free_path_along_worst_axis_1e-16_ohm_m2": 22.7}, "ground_state": {"method": "r²SCAN", "program": "dft", "energy_above_hull_meV_per_atom": 13, "magnetic_order": "none"}, "notes_on_the_results": {"notes": ["The plasma frequency is 5.92 eV in the ab plane and 4.20 along c, with a root mean square of 5.41. On their own k-mesh, these sums have 0.28 states per eV and atom at the Fermi level.", "The resistivity times λ is 11.9 × 10⁻¹⁶ Ω m² in the ab plane and 22.7 along c, with a harmonic mean of 14.2."]}, "run_times": {"this_property": ["r²SCAN single point with band energies, 2 runs (7 atoms, 384 k-points): 8 s (bands at 75 k-points) and 10 s (bands at 168 k-points) on 4 vCPUs (AMD EPYC).", "r²SCAN single point with band energies, 3 runs (7 atoms, 384 k-points): from 6 s (bands at 320 k-points) to 7 s (bands at 432 k-points) on 16 vCPUs (AMD EPYC), summing to 20 s.", "BoltzTraP2, band interpolation and Boltzmann transport, 3 runs (7 atoms, 5 bands): from 11 s (432 irreducible k-points) to 13 s (75 irreducible k-points) on 4 vCPUs (AMD EPYC), summing to 36 s.", "Together these used 8.9 vCPU-minutes."]}}